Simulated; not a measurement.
{"formula": "NaGaH3BP2O10", "space_group": "C2/c", "property": "surface energy and band edges", "of": {"face": "(0 1 1)", "termination": "O (out of 3 O), with H (out of NaHP) at 0.28 Å, O at 0.73 Å, half a plane of O at 0.93 Å, O at 1.43 Å, NaP (out of NaHP) at 1.56 Å, 2 O (out of 3 O) at 1.89 Å and Ga2H4B2P2O8 at 2.34 Å beneath it as cut"}, "method": {"name": "r²SCAN on a slab", "program": "dft"}, "notes": ["The cut isn't flat, but goes round some atoms.", "The slab is bare and stoichiometric. A learned potential (PET-OMat) chose its cut and starting positions, from which r²SCAN relaxed it, with its middle held.", "The remaining notes are on the crystal's structure and ground state.", "The gap in r²SCAN is typically 20 to 30% too narrow, by our tests."], "caution": "Some of these results are doubtful; see the notes after them.", "values": {"surface_energy_J_per_m2": null, "ionisation_energy_eV": null, "electron_affinity_eV": null}, "structure": {"cell": {"a": 10.395, "b": 8.114, "c": 9.074, "beta": 116.5}, "sites": [["Na", "4e", 0, 0.1351, 0.25], ["Ga", "4c", 0.25, 0.25, 0], ["H", "4d", 0.25, 0.25, 0.5], ["H", "8f", -0.0099, 0.3181, 0.9272], ["B", "4e", 0, 0.5298, 0.25], ["P", "8f", 0.2224, 0.0666, 0.6778], ["O", "8f", 0.0621, 0.3703, 0.9013], ["O", "8f", 0.1108, 0.4205, 0.2484], ["O", "8f", 0.1619, 0.1995, 0.5413], ["O", "8f", 0.1719, 0.1064, 0.11], ["O", "8f", 0.1743, 0.0983, 0.8105]], "relaxed_in": "r²SCAN", "starting_structure": "a measured one from the Crystallography Open Database", "slab": {"atoms": 216, "thickness_A": 17.2, "surface_cell": {"a": 10.4, "b": 12.17, "gamma": 109.4}}}, "ground_state": {"method": "r²SCAN", "program": "dft", "energy_above_hull_meV_per_atom": 0, "magnetic_order": "none"}, "notes_on_the_results": {"notes": ["More than 3.5 Å below the face, neighbouring atoms move 0.6 Å against each other as the slab relaxes, so it may no longer be a piece of this crystal. So its figures are unreliable, and none is given as a value.", "The cut breaks 6.7 Na–O (2.47 to 2.59 Å), 5.0 Ga–O (1.93 to 2.00 Å) and 1.7 H–O (1.21 Å) bonds per nm², besides 3.4 H···O (1.98 Å) hydrogen bonds, for the two new faces together.", "The remaining notes are on the crystal's structure and ground state.", "Learned potentials relaxed some other structures of this formula and put them higher, and DFT didn't calculate them, so one may still be lower."], "on_the_method": {"known_error": "None applies, since it gives no value."}}, "run_times": {"this_property": ["The learned potential PET-OMat, first guess at the structure, which DFT may not use (36 atoms): 10 s on 4 vCPUs (Intel Xeon).", "The learned potential PET-OMat, screening and relaxations of candidate slabs, 7 runs: from 12 s (at most 128 atoms) to 20 min (at most 128 atoms, 11 faces) on 16 vCPUs (AMD EPYC), summing to 52 min.", "r²SCAN relaxation in a fixed cell, 4 runs (4 k-points, cell with vacuum): from 46 s (108 atoms, 8 steps) to 3.4 min (216 atoms, 14 steps) on 16 vCPUs, summing to 7.4 min.", "r²SCAN single point, 19 runs: from 7 s (36 atoms, 48 k-points) to 5.5 min (108 atoms, 54 k-points, cell with vacuum) on 16 vCPUs (AMD EPYC), summing to 27 min.", "r²SCAN single point, 2 runs (36 atoms, 36 k-points): 15 to 16 s each on 4 vCPUs (AMD EPYC).", "r²SCAN single point with band energies, 2 runs (bands at 14 k-points, cell with vacuum): 2.4 min (180 atoms, 6 k-points) and 3.1 min (216 atoms, 4 k-points) on 16 vCPUs (AMD EPYC).", "r²SCAN single point with band energies, 2 runs (36 atoms, bands at 1 k-point): 9 s (16 k-points) and 11 s (30 k-points) on 4 vCPUs (AMD EPYC).", "HSE06 single point with band energies (36 atoms, 16 k-points, bands at 1 k-point): 17 s on 16 vCPUs (AMD EPYC).", "HSE06 single point (108 atoms, 4 k-points, cell with vacuum): 1.9 min on 16 vCPUs (AMD EPYC).", "Together these used 25 vCPU-hours.", "These runs were for 6 cuts of its faces together."]}}